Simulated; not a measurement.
{"formula": "Be3Mn4Si3O12S", "space_group": "P-43n", "property": "the elastic constants, and the bulk, shear and Young's moduli", "method": {"name": "small strains, starting from the crystal as relaxed in PBE+U (U = 3.9 eV on Mn)", "program": "our DFT code", "run_in": "PBE+U", "as_run": ["Our DFT code strained the relaxed crystal, in PBE+U."], "in_general": "The cell is strained slightly along each independent direction, its atoms are relaxed, and the elastic constants are read from the stresses, in the ground state's own method and magnetic order. The moduli are Hill's means for a dense polycrystal at 0 K. They say how a perfect crystal gives at first, and nothing of when it yields or breaks. Our DFT code, VASP or ABINIT gives the forces and stresses, and our own scripts fit the constants to them. Outside our DFT code they also relax the atoms, and they correct VASP's stress for its cutoff."}, "notes": ["Our DFT code strained the relaxed crystal, in PBE+U."], "values": {"bulk_modulus_in_GPa": 110, "shear_modulus_in_GPa": 46, "Young's_modulus_in_GPa": 120}, "structure": {"cell": {"a": 8.385}, "sites": [["Be", "6c", 0.25, 0.5, 0], ["Mn", "8e", 0.1711, 0.1711, 0.1711], ["Si", "6d", 0.25, 0, 0.5], ["O", "24i", 0.082, 0.3585, 0.6416], ["S", "2a", 0, 0, 0]], "relaxed_in": "PBE+U (U = 3.9 eV on Mn)", "starting_structure": "a calculated one from the Materials Project"}, "notes_on_the_results": {"notes": ["Elastic constants in GPa (atoms relaxed under strains of about 1%, averaged over magnetic domains): C₁₁ = 160, C₁₂ = 85.5, C₄₄ = 52.4.", "A polycrystal, by Hill's mean: bulk modulus 110 GPa, shear modulus 45.7 GPa, Young's modulus 120 GPa, Poisson's ratio 0.32."]}, "run_times": {"this_calculation": ["Our DFT code, PBE+U relaxation in a fixed cell for the elastic constants, 5 runs (46 atoms, 32 k-points, spin-polarised): from 45 s to 2.9 min (both of those: 5 steps) on 16 vCPUs, summing to 9.0 min."]}}